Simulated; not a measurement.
{"formula": "Hg2ZrS2", "space_group": "P-3m1", "property": "relaxed structure and formation energy", "method": {"name": "r²SCAN+rVV10", "program": "our DFT code", "known_error": "On layered crystals in our tests, it missed measured formation enthalpies by 0.08 eV per atom and volumes by 1.9% on average. Its competing phases and elements may have used any of our builds. Put on one zero, their energies agreed within 0.13 meV per atom in nine of ten, but about one magnetic run in fifty ended in another state."}, "notes": ["The values with spin–orbit coupling rest on a further run, with no atom moved. All the others leave it out. In our tests on six compounds, our DFT code and VASP differed by 0.01 eV per atom on average in the coupling's effect on the formation energy.", "The hull is built from a list of measured and predicted phases of these elements, in the same method. Most of those were relaxed by a learned potential and then loosely by DFT, which in a few left the potential's cell as it was.", "In our tests the cohesive energies of 22 transition metals missed by 0.4 eV per atom on average, and a compound carries its elements' errors in proportion."], "caution": "Some of these results are doubtful; see the notes after them.", "values": {"formation_energy_eV_per_atom": -1.038, "energy_above_hull_meV_per_atom": 40, "cohesive_energy_eV_per_atom": 3.76, "band_gap_eV": 0.27, "gap_is_direct": false, "least_direct_gap_eV": 0.36, "density_g_per_cm3": 7.36, "volume_Å3_per_atom": 25.11, "magnetic_order": "none", "formation_energy_with_spin_orbit_eV_per_atom": -1.012, "band_gap_with_spin_orbit_eV": 0.26, "least_direct_gap_with_spin_orbit_eV": 0.37, "dimensions_of_bonding": 2, "is_polar": false, "nearest_neighbours_Å": {"Zr–S": 2.56, "Hg–Hg": 3.26}, "neighbours": {"Hg": "3 Hg at 3.26 Å", "Zr": "6 S at 2.56 Å and 6 Zr at 3.62 Å [ZrS₆ octahedron]", "S": "3 Zr at 2.56 Å"}, "lowest_mixture_of_other_formulas": [{"formula": "ZrS2", "space_group": "P-3m1", "share_of_atoms": 0.6, "formation_energy_eV_per_atom": -1.796, "structure_is_from": "the Materials Project"}, {"formula": "Hg", "share_of_atoms": 0.4}], "energy_above_that_mixture_meV_per_atom": 40}, "structure": {"cell": {"a": 3.618, "c": 11.072}, "sites": [["Hg", "2d", "1/3", "2/3", 0.387], ["Zr", "1a", 0, 0, 0], ["S", "2d", "1/3", "2/3", 0.8663]], "relaxed_in": "r²SCAN+rVV10", "before_relaxation": {"source": "a calculated one from the Alexandria database", "space_group": "C2/m", "cell": {"a": 6.343, "b": 3.665, "c": 12.676, "beta": 95.69}, "sites": [["Hg", "4i", 0.19, 0, 0.6102], ["Zr", "2a", 0, 0, 0], ["S", "4i", 0.3101, 0, 0.8832]]}}, "notes_on_the_results": {"notes": ["DFT reaches this structure both by itself and after a learned potential has taken the relaxation's first steps. No distortion of lower symmetry was looked for, except any that an order of spins or orbitals brings, so the crystal may be unstable against one.", "With a gap as narrow as this crystal's, r²SCAN+rVV10 can put the wrong valley lowest, as it does in Ge.", "The crystal's relaxation began in space group C2/m with 5 atoms in the primitive cell, and ended within 0.03 Å of the higher symmetry of space group P-3m1.", "Through its 6 S, Zr shares edges with 6 Zr. That count leaves out Hg.", "The strongest bonds, judged by their lengths, form layers, and the shortest contact between those is Hg–S at 3.50 Å.", "The formation energy is relative to solid Hg, ω-Zr (lower in r²SCAN+rVV10 than its usual form) and orthorhombic S₈.", "Another structure of this formula, one from Alexandria in space group C2/m, lies 20 meV per atom above the crystal.", "No moments survive from a start with parallel spins.", "The band gap is indirect, from a point near k = (0.04, 0.39, 0.46) to M. The least direct gap lies at a point near k = (0, 0.42, 0.44). Here k is in the reciprocal axes of the conventional cell.", "Spin–orbit coupling changes the gap by at most a third, and on average narrows the direct gaps by under a third of the least one, so the bands are taken not to be inverted by it.", "In r²SCAN+rVV10, a gap as narrow as this crystal's is often half the real one, or less."]}, "run_times": {"relaxation_and_ground_state": ["The learned potential PET-MAD, first guess at the structure, which DFT may not use (5 atoms): 15 s on 4 vCPUs (Intel Xeon).", "Our DFT code, r²SCAN+rVV10 single point, 7 runs (5 atoms): from 4 s (98 k-points, light settings) to 11 s (336 k-points) on 4 vCPUs, summing to 47 s.", "Our DFT code, r²SCAN+rVV10 relaxation, 4 runs (5 atoms): from 9 s (160 k-points, 5 steps) to 19 s (64 k-points, 12 steps) on 4 vCPUs, summing to 49 s.", "Our DFT code, r²SCAN+rVV10 relaxation (5 atoms, 300 k-points, 5 steps): 12 s on 16 vCPUs (AMD EPYC).", "Our DFT code, r²SCAN+rVV10 single point with band energies (5 atoms, 200 k-points, bands at 283 k-points): 8 s on 16 vCPUs (AMD EPYC).", "Our DFT code, r²SCAN+rVV10 single point with band energies, 2 runs (5 atoms, 200 k-points): 9 s (bands at 98 k-points) and 10 s (bands at 112 k-points) on 4 vCPUs.", "Our DFT code, r²SCAN+rVV10+SOC single point with band energies (5 atoms, 98 k-points, bands at 13 k-points): 6 s on 16 vCPUs (AMD EPYC).", "Our DFT code, r²SCAN+rVV10+SOC single point with band energies (5 atoms, 98 k-points, with a search for the band edges over many further k-points): 13 s on 4 vCPUs (Intel Xeon 6975P-C).", "Together these used 16 vCPU-minutes."]}}